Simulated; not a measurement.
{"formula": "MgNiI4", "space_group": "P2/m", "property": "refractive index and optical absorption", "method": {"name": "r²SCAN+U+rVV10 by independent particles, moved to HSE06's gap, without excitons, local fields, phonons or spin–orbit coupling", "program": "dft", "known_error": "We have no test on magnets, and in our tests on 54 other crystals with direct gaps over 1.2 eV, it missed the refractive index measured below the gap by 3% on average."}, "notes": ["In a magnet one shift for all transitions is crude, and those within an ion's own shell, which colour many such crystals, are missing. Local fields would lower the index and the absorption most for light polarised perpendicular to its layers. In our tests on four layered semiconductors, that index less the one within the layers was 0.2 to 0.6 too high, so a large birefringence may be half the real one, and a small one many times too small or of the wrong sign. If p, d or f levels of I form a band edge, spin–orbit coupling mixes them, which can brighten a weak or forbidden transition, though not one that parity forbids.", "Spin–orbit coupling, which is left out, narrows the band gap by an estimated 0.18 eV, and may move the onsets by as much.", "The onsets share the error of HSE06's gap. In our tests on 44 magnetic insulators of 3d metals, HSE06 missed the measured gap, mostly an edge of absorption, by 0.7 eV on average, and was usually too wide.", "The remaining notes are on the crystal's structure and ground state.", "In our tests on five chlorides and bromides, the gap in r²SCAN with a U was up to 1.5 eV too narrow.", "With spin–orbit coupling a gap in r²SCAN+U+rVV10 is usually too narrow, so it needn't be nearer the real one than the gap without.", "r²SCAN+U+rVV10 can choose the wrong magnetic order, or give one to a crystal that really has none."], "structure": {"cell": {"a": 7.035, "b": 4.042, "c": 6.772, "beta": 89.88}, "sites": [["Mg", "1a", 0, 0, 0], ["Ni", "1e", 0.5, 0.5, 0], ["I", "2m", 0.344, 0, 0.768], ["I", "2n", 0.1768, 0.5, 0.2437]], "relaxed_in": "r²SCAN+U+rVV10 (U = 2.4 eV on Ni)", "starting_structure": "a calculated one from the Alexandria database"}, "values": {"refractive_index_at_long_wavelengths": 2.19, "electronic_permittivity": 4.82, "refractive_index_at_589_nm": 2.32, "refractive_index_at_589_nm_by_polarisation": {"at 7° from c": 2.25, "along b": 2.35, "nearly perpendicular to the bc plane": 2.36}, "birefringence_at_long_wavelengths": 0.072, "birefringence_at_589_nm": 0.105, "abbe_number": null, "onset_of_direct_absorption_at_1_per_μm_eV": 2.84, "onset_above_band_gap_eV": 0.23, "onset_of_direct_absorption_at_10_per_μm_eV": 2.99, "direct_absorption_at_589_nm_per_μm": 0, "efficiency_of_an_ideal_solar_cell_0.5_μm_thick_by_direct_absorption_percent": 6.2}, "ground_state": {"method": "r²SCAN+U+rVV10", "program": "dft", "energy_above_hull_meV_per_atom": 15, "magnetic_order": "antiferromagnetic"}, "notes_on_the_results": {"notes": ["Every transition is moved up by 0.76 eV, which makes the least direct gap 2.71 eV, as in HSE06. The band gap in HSE06 is 2.61 eV, and without phonons nothing is absorbed between the two.", "The transition across r²SCAN+U+rVV10's least direct gap is weak: its Kane energy 2|p|²/m is 0.01 eV, as a mean over polarisations. No transition at that point up to 3.0 eV higher has a mean Kane energy of 1 eV.", "The polarisations' onsets lie close together: their spread, from where one reaches 1 per μm to where all do, is 0.06 eV.", "Up to 10 eV, the mean ε₂, smoothed by 0.1 eV, has peaks of 2.7 at 3.2 eV, 1.7 at 4.4 eV and 8.9 at 8.2 eV.", "The mean index rises by 0.1429 from 656 to 486 nm, for an Abbe number of 9.2, which doesn't count, since the crystal absorbs at or near those wavelengths.", "Sunlight (AM1.5G) offers 4.9 mA/cm² above the band gap of 2.61 eV, of which a film 500 nm thick on a mirror, with no reflection at its front, absorbs 3.0 by direct transitions. With only the radiative loss of a perfect absorber with that gap, a film's efficiency would be 6.2%."]}, "run_times": {"this_property": ["HSE06 single point with band energies (12 atoms, 30 k-points, bands at 9 k-points, spin-polarised): 70 s on 16 vCPUs (Intel Xeon).", "r²SCAN+U+rVV10 single point with independent-particle optics (12 atoms, 96 k-points, 48-point k-mesh for the optics, 173 bands, k·p interpolation between the k-points, spin-polarised): 67 s on 16 vCPUs (Intel Xeon).", "r²SCAN+U+rVV10 single point with independent-particle optics (12 atoms, 96 k-points, 1 k-point for the optics, 34 empty bands, spin-polarised): 55 s on 16 vCPUs (Intel Xeon).", "Together these used 51 vCPU-minutes."]}}